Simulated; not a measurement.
{"formula": "MgSiP2", "space_group": "Pna2_1", "property": "self-trapping of a carrier as a small polaron", "of": {"carrier": "electron"}, "method": {"name": "r²SCAN supercell at one k-point, searched from several distortions in PBEsol, with the carrier's self-interaction avoided by taking its energy from an orbital of the distorted, neutral cell and its forces from a run with a twentieth of it", "program": "VASP 6.6.1, with our DFT code for the permittivities", "known_error": "In 34 cases in oxides and halides, of which only three were free holes, it agreed with measurement on whether a carrier traps itself."}, "notes": ["A starting distortion around a single atom was calculated for Si, and for no other element.", "The remaining notes are on the crystal's structure and ground state.", "The gap in r²SCAN is typically 20 to 30% too narrow, by our tests."], "caution": "Some of these results are doubtful; see the notes after them.", "values": {"trapping_energy_eV": 0.0}, "structure": {"cell": {"a": 6.574, "b": 8.04, "c": 6.349}, "sites": [["Mg", "4a", 0.0881, 0.1205, 0], ["Si", "4a", 0.0694, 0.626, 0.0038], ["P", "4a", 0.0524, 0.6072, 0.3593], ["P", "4a", 0.1029, 0.1458, 0.3997]], "relaxed_in": "r²SCAN", "starting_structure": "a calculated one from the Alexandria database"}, "ground_state": {"method": "r²SCAN", "program": "our DFT code", "energy_above_hull_meV_per_atom": 0, "magnetic_order": "none"}, "notes_on_the_results": {"notes": ["The supercell has 64 atoms, and its images lie 12.2 Å apart. In that cell, at one mean-value k-point, away from Γ, VASP relaxed two starting distortions with PBEsol, in which none bound the electron, and then the likeliest of them with r²SCAN. In r²SCAN, at that k-point, the undistorted cell's lowest empty orbital is 48% on Si, 43% on P and 10% on Mg, counting only what lies within spheres about the atoms, which would miss much of it if it is s-like.", "No self-trapped electron was found. From the likeliest starting structure it spread too far to count as localised in both functionals, even when the forces that it exerts on the atoms were artificially increased. So the trapping energy is given as 0. A large polaron, wider than the cell, isn't ruled out.", "Another form of this crystal is 2 meV per atom lower, so this one may be unstable to a distortion that this supercell can't hold."]}, "run_times": {"this_property": ["Our DFT code, r²SCAN single point (16 atoms, 36 k-points): 12 s on 4 vCPUs (AMD EPYC).", "Our DFT code, r²SCAN DFPT Γ-point phonons, permittivity and Born charges with their ground state (16 atoms, 48 k-points, 180-point k-mesh for the density and further k-points of its own for the field's response): 90 s on 16 vCPUs (AMD EPYC)."]}}